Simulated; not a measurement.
{"formula": "Na3Sc2TiS6", "space_group": "C2/m", "property": "magnetic ordering temperature, exchange couplings and magnons", "method": {"name": "r²SCAN fit to collinear orders' energies, with a classical Monte Carlo", "program": "The DFT code and UppASD 6.0.2", "known_error": "On insulators in our tests, it came within a quarter of the measured ordering temperature for 8 of 17, and was mostly too high."}, "notes": ["These values belong to the calculated collinear order, which may well not be the real one, and another order would have others.", "The couplings are from the energies of collinear orders, with the relaxed crystal held. 10 runs were made, in cells of up to 24 atoms. The k-meshes have 45 to 48 points.", "They are fitted to E = −Σ J e·e over pairs of unit vectors, so a positive J favours parallel spins. There are 5 couplings, out to 8.7 Å, which take in those of longer bonds. They have as many terms as there are energies, so nothing tests the fit.", "The model leaves out anisotropy, which can hold a collinear order against a small gain.", "The Curie–Weiss temperature is much rougher than an ordering temperature, and can have the wrong sign where couplings compete.", "A coupling's neighbours are the number of such pairs that an atom of its first site has, on average.", "With the same couplings, quantum spins S would have mean-field and Curie–Weiss temperatures (S + 1)/S times as large as these classical ones.", "The remaining notes are on the crystal's structure and ground state.", "r²SCAN can choose the wrong magnetic order, or give one to a crystal that really has none."], "caution": "Some of these results are doubtful; see the notes after them.", "values": {"neel_temperature_K": null, "mean_field_temperature_K": null, "curie_weiss_temperature_K": -7.4, "model_keeps_the_order": false, "magnon_bandwidth_meV": null, "mean_spins_with_what_they_induce_μB": {"Ti": 1.0}, "chief_couplings": [{"pair": "Ti–Ti", "distance_Å": 6.44, "neighbours": 4, "spins": "half opposed", "J_meV": -0.22}, {"pair": "Ti–Ti", "distance_Å": 6.44, "neighbours": 2, "spins": "opposed", "J_meV": -0.13}, {"pair": "Ti–Ti", "distance_Å": 6.9, "neighbours": 2, "spins": "parallel", "J_meV": 0.09}, {"pair": "Ti–Ti", "distance_Å": 7.86, "neighbours": 2, "spins": "opposed", "J_meV": -0.51}, {"pair": "Ti–Ti", "distance_Å": 8.69, "neighbours": 4, "spins": "half opposed", "J_meV": 0.02}]}, "structure": {"cell": {"a": 6.434, "b": 11.162, "c": 6.898, "beta": 107.88}, "sites": [["Na", "2a", 0, 0, 0], ["Na", "4g", 0, 0.3325, 0], ["Sc", "4h", 0, 0.1691, 0.5], ["Ti", "2d", 0, 0.5, 0.5], ["S", "4i", 0.247, 0, 0.7124], ["S", "8j", 0.237, 0.3363, 0.717]], "relaxed_in": "r²SCAN", "starting_structure": "a calculated one from the Alexandria database"}, "ground_state": {"method": "r²SCAN", "program": "dft", "energy_above_hull_meV_per_atom": 13, "magnetic_order": "antiferromagnetic"}, "notes_on_the_results": {"notes": ["All of one atom's couplings add up to: Ti +1.46 meV. In such a sum each counts as positive where it favours this order. In the model, parallel spins lie 1.7 meV per spin above this order, with the structure held.", "Cooled in UppASD, the model ends in a spiral or canted state, 0.13 meV per spin below this order. That gain is 14.7% of the cooled state's energy. In that state the Ti–Ti pairs at 6.44 Å that are parallel in this order have a mean cosine of −0.50, and the Ti–Ti pairs at 6.44 Å that are opposed in this order have a mean cosine of −0.50.", "In a classical Monte Carlo (UppASD) the cooled state orders at 3.8 K, against 6.7 K in mean field. Since that state isn't the collinear order that was calculated, neither of its temperatures is given as a value.", "The remaining notes are on the crystal's structure and ground state.", "Without a U, the gap in r²SCAN of a compound with moments on an open d shell can be several times too narrow."]}, "run_times": {"this_property": ["r²SCAN single point, 10 runs (24 atoms, spin-polarised): from 18 s to 65 s (both of those: 48 k-points) on 16 vCPUs (Intel Xeon), summing to 6.2 min.", "UppASD, classical Heisenberg Monte Carlo temperature scan with the model's ground state (2 spins and 14 couplings per cell, supercells of some thousands of spins): 74 s on 16 vCPUs (AMD EPYC).", "Together these used 2.0 vCPU-hours."]}}